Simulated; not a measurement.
{"formula": "Ba(IO3)2·H2O", "space_group": "C2/c", "property": "relaxed structure and ground state", "method": {"name": "r²SCANh", "program": "dft", "in_general": "The crystal is relaxed with density functional theory in a plane-wave PAW code, using r²SCANh, a hybrid of r²SCAN with a tenth of exact exchange, with spin. DFT starts from a learned potential's guess (PET-MAD or PET-OMat) where that lies near the starting structure, and from the starting structure too where the guess goes far. A few collinear magnetic orders are tried wherever a moment survives, and the relaxation keeps the starting symmetry unless such an order lowers it. All this is at 0 K, for perfectly ordered crystals, without zero-point energy, spin–orbit coupling, a Hubbard U or long-range dispersion forces. Here r²SCAN relaxes each crystal first and searches its magnetic orders. r²SCANh then relaxes it again on a coarser k-mesh, and its energy is corrected to the usual mesh by the change that r²SCAN shows between the two. That leaves an error of about 2 meV per atom in an insulator, and up to 20 in a metal. Where both functionals give a crystal no moments and a gap of over 0.15 eV, and r²SCAN shows that the coarser mesh displaces its structure, that is corrected in the same way."}, "values": {"volume_Å3_per_atom": 14.91, "density_g_per_cm3": 4.69, "formation_energy_eV_per_atom": -1.094, "band_gap_eV": 5.13, "least_direct_gap_eV": 5.17, "magnetic_order": "none"}, "structure": {"cell": {"a": 13.195, "b": 8.018, "c": 9.002, "beta": 131.27}, "sites": [["Ba", "4e", 0, 0.1405, 0.25], ["H", "8f", 0.0327, 0.2637, 0.8624], ["I", "8f", 0.1861, 0.4644, 0.6964], ["O", "4e", 0, 0.8052, 0.25], ["O", "8f", 0.0871, 0.3455, 0.0927], ["O", "8f", 0.1474, 0.0495, 0.6339], ["O", "8f", 0.1847, 0.4079, 0.5015]], "relaxed_in": "r²SCANh", "starting_structure": "a measured one from the Crystallography Open Database", "before_relaxation": {"space_group": "C2/c", "cell": {"a": 13.169, "b": 7.987, "c": 9.048, "beta": 131.23}, "sites": [["Ba", "4e", 0, 0.1412, 0.25], ["H", "8f", 0.0321, 0.26, 0.8604], ["I", "8f", 0.1882, 0.4663, 0.6974], ["O", "4e", 0, 0.8015, 0.25], ["O", "8f", 0.0892, 0.343, 0.0969], ["O", "8f", 0.145, 0.0503, 0.6326], ["O", "8f", 0.1864, 0.4098, 0.5028]]}}, "measured": ["Measured at an unlisted temperature: a = 13.169 Å, b = 7.987 Å, c = 9.048 Å and β = 131.23° (Kellersohn et al., Acta Crystallographica B, 1992; COD 2100756). The relaxed volume is the same. In the measured cell, the relaxed fractional coordinates put every atom within 0.04 Å of its measured place."], "notes_on_the_results": {"notes": ["Relaxed Ba(IO₃)₂·H₂O: space group C2/c, 24 atoms in the primitive cell, 14.91 Å³ per atom, 4.69 g/cm³", "Neighbours: Ba has 11 O at 2.69 to 3.19 Å. H has 1 O at 0.97 Å, and faces 1 O at 1.81 Å (O–H···O 166°). I has 3 O (1 at 1.79, 1 at 1.80 and 1 at 1.81 Å) [IO₃ trigonal pyramid]. O1 has 2 H at 0.97 Å (110° apart) and 1 Ba at 2.69 Å. O2 has 1 H at 1.81 Å on another atom, 1 I at 1.81 Å and 1 Ba at 2.86 Å. O3 has 1 I at 1.79 Å and 2 Ba at 2.72 and 3.14 Å. O4 has 1 I at 1.80 Å and 2 Ba at 2.90 and 3.19 Å.", "Formation energy: −1.094 eV per atom, from bcc Ba (space group Im-3m), H₂ molecules, solid I₂ (space group Cmce) and O₂ molecules.", "Magnetism: no moments.", "r²SCAN had relaxed the crystal to 14.99 Å³ per atom.", "Band gap (r²SCANh): 5.13 eV, indirect, from a point near k = (0, 0.42, 0) to the zone-boundary point k = (0.5, 0.5, 0). The least direct gap is 5.17 eV, at the zone-boundary point k = (0.5, 0.5, 0). On this structure r²SCAN's gap is 4.33 eV, and its least direct gap is 4.38 eV. Here k is in the reciprocal axes of the conventional cell."]}, "run_times": {"this_calculation": ["r²SCAN single point, 2 runs (24 atoms): 4 s (2×2×2 k-mesh) and 21 s (3×3×3 k-mesh, spin-polarised) on 4 vCPUs (AMD EPYC).", "r²SCAN single point, 2 runs (24 atoms, 108 k-points): 11 to 12 s each on 16 vCPUs.", "r²SCAN relaxation (24 atoms, 3×3×3 k-mesh, 8 steps): 13 s on 16 vCPUs (AMD EPYC).", "r²SCANh relaxation (24 atoms, 2×2×2 k-mesh, 7 steps): 20 s on 16 vCPUs (AMD EPYC).", "r²SCAN single point with band energies, 2 runs (24 atoms, 3×3×3 k-mesh): 6 s (bands at 16 k-points) and 11 s (bands at 70 k-points) on 16 vCPUs.", "r²SCAN single point with band energies (24 atoms, 3×3×3 k-mesh, bands at 15 k-points): 9 s on 4 vCPUs (AMD EPYC).", "r²SCANh single point with band energies (24 atoms, 16 k-points, bands at 2 k-points): 38 s on 16 vCPUs (Intel Xeon).", "Together these used 32 vCPU-minutes."]}}